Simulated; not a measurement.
{"formula": "Rb3CdNp2O9", "space_group": "P3m1", "property": "Bader charges", "method": {"name": "r²SCAN+U (U = 1 eV on Np), with Bader's analysis of the density", "program": "our DFT code", "known_error": "In our tests on over 100 crystals, our DFT code's and VASP's mean charges of an element differed by 0.01 e in the median, and by about 0.3 e at most, in perchlorates, where our DFT code's match a calculation with all the electrons."}, "notes": ["Sites are numbered by element in the order of the structure's list, and are given only where an element's atoms differ by 0.05 e or more.", "A Bader charge is not an oxidation state: in a salt it's usually smaller, and in an alloy it also counts how the atoms share the space.", "Our own script averages the atoms' charges, and gives any maximum of the density on a bond between two like atoms of a non-metal or metalloid to those atoms.", "The values leave out spin–orbit coupling.", "The remaining notes are on the crystal's structure and ground state.", "The ground state's moments on neptunium are the spins alone, without the orbital moments that spin–orbit coupling brings. The real moments on neptunium, and their order, may be quite different, or they may vanish.", "With spin–orbit coupling a gap in r²SCAN+U is usually too narrow, so it needn't be nearer the real one than the gap without.", "r²SCAN+U can choose the wrong magnetic order, or give one to a crystal that really has none.", "With a U, an order of the f orbitals can distort a crystal far more than it really does."], "caution": "The crystal's structure or ground state is in some doubt; see the notes after the results.", "structure": {"cell": {"a": 6.06, "c": 7.456}, "sites": [["Rb", "1a", 0, 0, 0], ["Rb", "1b", "1/3", "2/3", 0.3416], ["Rb", "1c", "2/3", "1/3", 0.6531], ["Cd", "1a", 0, 0, 0.4939], ["Np", "1b", "1/3", "2/3", 0.8332], ["Np", "1c", "2/3", "1/3", 0.1658], ["O", "3d", 0.1796, 0.8204, 0.6832], ["O", "3d", 0.4961, 0.5039, 0.9942], ["O", "3d", 0.8222, 0.1778, 0.3151]], "relaxed_in": "r²SCAN+U (U = 1 eV on Np)", "starting_structure": "a calculated one from the Alexandria database"}, "values": {"mean_charges_e": {"Rb": 0.86, "Cd": 1.39, "Np": 2.86, "O": -1.07}, "charges_of_unlike_sites_e": {"Np1": 2.91, "Np2": 2.8, "O1": -1.03, "O2": -1.09, "O3": -1.09}, "mean_basin_volumes_Å3": {"Rb": 22.1, "Cd": 14.6, "Np": 13.6, "O": 14.3}}, "ground_state": {"method": "r²SCAN+U", "program": "our DFT code", "energy_above_hull_meV_per_atom": 54, "magnetic_order": "antiferromagnetic"}, "notes_on_the_results": {"notes": ["The remaining notes are on the crystal's structure and ground state.", "The crystal's structure is within 0.1 Å of space group P-3m1.", "The crystal's relaxation began in space group P-3m1 with 15 atoms in the primitive cell, and didn't keep that symmetry.", "The ground state's band edges weren't searched for again with spin–orbit coupling, so its gap with that may be too wide."]}, "run_times": {"this_property": ["Our DFT code, r²SCAN+U single point with Bader charges (30 atoms, 72 k-points, spin-polarised): 75 s on 16 vCPUs (AMD EPYC)."]}}